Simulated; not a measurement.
{"formula": "Li2TlPdBr6", "space_group": "P-1", "property": "effective masses", "method": {"name": "r²SCAN+rVV10 without spin–orbit coupling or phonons, as the bare bands' conductivity masses, averaged over each edge's carriers at 300 K", "program": "The DFT code and BoltzTraP2 26.3.1", "known_error": "We have no test on magnets, whose masses depend strongly on the functional."}, "notes": ["A carrier's mass is the harmonic mean over directions.", "The distance to the next band is the least at one k-point, among the states within 0.1 eV of the edge.", "Spin–orbit coupling on its heavy atoms can change the masses markedly.", "The moments are held in their order, which a real crystal may have lost at 300 K. Another order, even of nearly the same energy, can halve or double a heavy mass.", "The remaining notes are on the crystal's structure and ground state.", "The ground state's two gaps alone don't show whether spin–orbit coupling has inverted the bands.", "Without a U, the gap in r²SCAN+rVV10 of a compound with moments on an open d shell can be several times too narrow.", "r²SCAN+rVV10 can choose the wrong magnetic order, or give one to a crystal that really has none."], "caution": "Some of these results are doubtful; see the notes after them.", "structure": {"cell": {"a": 6.516, "b": 6.577, "c": 8.234, "alpha": 90.23, "beta": 68.28, "gamma": 62.37}, "sites": [["Li", "2i", 0.3507, 0.8353, 0.4942], ["Tl", "1a", 0, 0, 0], ["Pd", "1g", 0, 0.5, 0.5], ["Br", "2i", 0.1351, 0.7461, 0.3081], ["Br", "2i", 0.194, 0.553, 0.6953], ["Br", "2i", 0.4517, 0.1095, 0.2901]], "relaxed_in": "r²SCAN+rVV10", "starting_structure": "a calculated one from the Alexandria database"}, "values": {"electron_mass_mₑ": 1.6, "electron_masses_by_direction_mₑ": {"at 23° from b": 0.91, "at 29° from c": 1.6, "at 28° from the normal to the bc plane": 7.9}, "electron_density_of_states_mass_mₑ": 1.9, "effective_density_of_conduction_states_at_300_K_per_cm3": 6.5e+19, "distance_to_the_next_conduction_band_of_its_spin_eV": 0.16, "hole_mass_mₑ": 2.0, "hole_masses_by_direction_mₑ": {"at 22° from the normal to the bc plane": 0.93, "at 37° from c": 3.0, "at 32° from b": 10}, "hole_density_of_states_mass_mₑ": 2.4, "effective_density_of_valence_states_at_300_K_per_cm3": 9.6e+19, "distance_to_the_next_valence_band_of_its_spin_eV": 0.65}, "ground_state": {"method": "r²SCAN+rVV10", "program": "dft", "energy_above_hull_meV_per_atom": 61, "magnetic_order": "antiferromagnetic"}, "notes_on_the_results": {"notes": ["The gap of these bands, 0.39 eV, is well under HSE06's, 1.11, so their edges may be other states than the real ones, or have other shapes.", "The magnetic cell is twice as large as the crystal's primitive cell. That folds the bands, so the next band can be the same one, brought from another wavevector."]}, "run_times": {"this_property": ["r²SCAN+rVV10 single point with band energies, 5 runs (20 atoms, 180 k-points, spin-polarised): from 66 s (bands at 51 k-points) to 6.0 min (bands at 320 k-points) on 16 vCPUs, summing to 16 min.", "BoltzTraP2, band interpolation and Boltzmann transport (20 atoms, 8 bands, 564 irreducible k-points): 8 s on 4 vCPUs (AMD EPYC).", "Together these used 4.4 vCPU-hours."]}}